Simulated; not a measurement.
{"formula": "ZrTi2Ni2Pd2As4", "space_group": "Pm", "property": "band gap", "method": {"name": "HSE06, without phonons or spin–orbit coupling", "program": "dft", "known_error": "In our tests HSE06 closed several narrow gaps, of up to 0.3 eV, and an optical one of 0.75 eV. A zero can also be false where the real crystal has a lower symmetry."}, "values": {"band_gap_eV": 0.0}, "structure": {"cell": {"a": 6.371, "b": 3.783, "c": 7.387, "beta": 91.23}, "sites": [["Zr", "1a", 0, 0, 0], ["Ti", "1a", 0.4976, 0, 0.1418], ["Ti", "1b", 0.5599, 0.5, 0.5022], ["Ni", "1a", 0.8919, 0, 0.3705], ["Ni", "1b", 0.1723, 0.5, 0.2664], ["Pd", "1a", 0.3977, 0, 0.7497], ["Pd", "1b", 0.6822, 0.5, 0.8789], ["As", "1a", 0.2707, 0, 0.4318], ["As", "1a", 0.8085, 0, 0.672], ["As", "1b", 0.2882, 0.5, 0.96], ["As", "1b", 0.7862, 0.5, 0.2123]], "relaxed_in": "r²SCAN", "starting_structure": "a calculated one from the Open Quantum Materials Database"}, "ground_state": {"method": "r²SCAN", "program": "dft", "energy_above_hull_meV_per_atom": 37, "band_gap_eV": 0.0, "magnetic_order": "none"}, "run_times": {"this_property": ["HSE06 single point with band energies (11 atoms, 105 k-points, bands at 15 k-points): 1.9 min on 16 vCPUs (Intel Xeon)."]}}